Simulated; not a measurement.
{"material": "P6/mmm La₁₀Si₈O₃(10-10) on Pm-3m ZrRh₃(111)", "family": "joints between two conductors", "design": {"substrate": "ZrRh3", "film": "La10Si8O3", "fit": 1}, "method": "One abrupt interface between two stoichiometric slabs in vacuum, at 0 K, with the film strained to the substrate. Indices are on the axes of each space group's standard setting. Each crystal was relaxed beforehand in r²SCAN+rVV10 in VASP. The learned potential PET-MAD ranked its faces and endings, and with D3 chose the arrangement, and but for magnetic metals and some other magnets set the film's thinning and inner displacements and each slab's far face, which DFT holds as they are. r²SCAN+rVV10 in our DFT code (PAW, 480 eV, dipole correction) relaxed up to 6 Å on each side of the interface, and the same atoms of each slab alone, for up to three pairs of endings. The values are those of the pair with the highest work of separation less the cost of its two cuts, which is the potential's less what the bare slabs gain in DFT.", "check_against_measurements": {"summary": "The works were compared with published values for 30 pairs. The 6 pairs of solid elements, whose values rest on estimated surface energies, were 0.27 J/m² off (root mean square), but the 24 of a metal on a carbide, nitride or boride, mostly measured as liquid drops and then raised by 28% (the median by which the solid metals' calculated surface energies exceed their liquids' measured surface tensions), were 1.3 J/m² too high on average, and their differences hardly beat predicting none (1.15 against 1.26 J/m²). The work functions of 41 faces, nearly all of elements, were 0.31 eV off, and 0.11 eV too low on average. Works between other compounds, and the distance, are unchecked. About a fifth of the library was added after this comparison: most of its magnets, ordered alloys and semimetals, every crystal of over 24 atoms, and those with Pr, Nd or a noble gas.", "properties": {"work of separation": {"bar": "missed, with an error in a change of 1.18 J/m², against a bar of 0.45 and 1.44 for predicting no change", "least_change_taken_as_resolved": "1.45 J/m²"}, "contact potential": {"bar": "missed, with an error in a change of 0.41 eV, against a bar of 0.30 and 0.82 for predicting no change", "least_change_taken_as_resolved": "0.45 eV"}}}, "warnings": ["Nothing tests how far the two crystals would react in time, or whether this interface could be grown. Other faces, endings or oxygen contents can give very different values."], "caution": "Some of these results are doubtful; see the notes after them.", "substrate": {"formula": "ZrRh3", "space_group": "Pm-3m", "lattice_lengths_A": [3.922, 3.922, 3.922], "face": "(111)", "cells_in_the_ending": 1, "outer_planes_before_relaxing": "ZrRh₃, ZrRh₃ at 2.3 Å", "on_the_relaxed_bare_face": "each element's outermost atom lies at a depth of 0.0 Å for Rh and 0.0 Å for Zr", "bare_work_function_eV": 4.52}, "film": {"formula": "La10Si8O3", "space_group": "P6/mmm", "lattice_lengths_A": [10.943, 10.943, 4.663], "face": "(10-10)", "cells_in_the_ending": 1, "outer_planes_before_relaxing": "La₂Si₂, Si at 1.2 Å, La at 2.0 Å, La₂O₂ at 2.7 Å", "on_the_relaxed_bare_face": "each element's outermost atom lies at a depth of 0.0 Å for La, 0.0 Å for Si and 2.4 Å for O", "note": "The lattice lengths are the unstrained crystal's, and the bare levels the strained film's.", "bare_work_function_eV": 2.97}, "fit": "2 cells of La₁₀Si₈O₃(10-10) on 4 of ZrRh₃(111), with [0001] along [1-21], in 106.6 Å² and 180 atoms; the film is strained by +3.0% and +1.4% in the plane and −1.6% along its normal", "values": {"work_of_separation_J_per_m2": 3.43, "shortest_distance_across_A": 2.37, "contact_potential_eV": -1.55}, "standard_errors": {}, "definitions": {"work_of_separation_J_per_m2": "The energy to part the interface into two relaxed slabs, with the film still strained.", "shortest_distance_across_A": "The shortest distance between an atom of the substrate and one of the film.", "contact_potential_eV": "The film's work function less the substrate's, on the bare faces that join."}, "search": ["the learned potential PET-MAD, with D3's dispersion, relaxed 32 placings of 3 pairs of endings, and has a work of separation of 3.61 J/m² for this one", "ZrRh₃ ends, before relaxing and in one cell of its face, in ZrRh₃, ZrRh₃ at 2.3 Å", "La₁₀Si₈O₃ ends, before relaxing and in one cell of its face, in La₂Si₂, Si at 1.2 Å, La at 2.0 Å, La₂O₂ at 2.7 Å"], "other_endings": ["in the same DFT with La₁₀Si₈O₃ ending in La₂Si₂O, La₂Si₂ at 2.0 Å, which ranks 0.34 J/m² behind: contact potential −1.39 eV and work of separation 3.09 J/m², with a bare work function of 3.13 eV for La₁₀Si₈O₃ and Si–Rh nearest across (its joined cell's furthest atom, of O, moved 0.91 Å)", "in the same DFT with La₁₀Si₈O₃ ending in LaO, La at 0.8 Å, Si at 1.6 Å, La₂Si₂ at 2.7 Å (the cut goes through a plane of La₂O₂, and leaves it partly filled, with LaO), which ranks 0.98 J/m² behind: contact potential −2.15 eV and work of separation 2.43 J/m², with a bare work function of 2.37 eV for La₁₀Si₈O₃ and O–Zr nearest across (its joined cell's furthest atom, of Si, moved 1.82 Å; less sure, for a rearranged joined cell and the start of a reaction or of mixing)"], "bonding": "shortest distance across 2.37 Å (Si–Rh, the film's atom first); contacts within 1.17 times their covalent radii and 0.7 Å of both atoms' shortest: Si–Rh 8.4 per nm² at 2.37–2.64 Å, La–Rh 8.4 per nm² at 2.48–3.13 Å, Si–Zr 3.8 per nm² at 2.77–2.83 Å", "structure": {"cell_A": [[0.0, 9.607, 0.0], [-11.093, 0.0, 0.0], [0.0, 0.0, 43.2]], "symbols": "Zr Rh Rh Rh Zr Rh Rh Rh Zr Rh Rh Rh Zr Rh Rh Rh Zr Rh Rh Rh Zr Rh Rh Rh Zr Rh Rh Rh Zr Rh Rh Rh Zr Rh Rh Rh Zr Rh Rh Rh Zr Rh Rh Rh Zr Rh Rh Rh Zr Rh Rh Rh Zr Rh Rh Rh Zr Rh Rh Rh Zr Rh Rh Rh Zr Rh Rh Rh Zr Rh Rh Rh Zr Rh Rh Rh Zr Rh Rh Rh Zr Rh Rh Rh Zr Rh Rh Rh Zr Rh Rh Rh Zr Rh Rh Rh La La Si Si O La La Si Si Si La La La O O La Si Si Si La La La La Si Si O La La Si Si Si La La La O O La Si Si Si La La La La Si Si O La La Si Si Si La La La O O La Si Si Si La La La La Si Si O La La Si Si Si La La La O O La Si Si Si La La", "substrate_atoms": 96, "positions_from_the_learned_potential_A": [[-2.77, 1.6, 6.62], [-6.92, 4.0, 6.6], [-5.54, 1.61, 6.6], [-4.17, 4.0, 6.6], [-5.55, 3.21, 8.8], [-1.39, 0.8, 8.8], [-2.77, 3.2, 8.8], [-4.16, 0.81, 8.8], [-8.32, 4.8, 11.06], [-4.16, 2.4, 11.06], [-5.55, 4.8, 11.06], [-6.93, 2.4, 11.06], [-2.78, 1.6, 13.31], [-6.93, 4.0, 13.31], [-5.54, 1.6, 13.32], [-4.15, 4.0, 13.32], [-5.51, 3.21, 15.58], [-1.4, 0.82, 15.63], [-2.77, 3.19, 15.61], [-4.15, 0.82, 15.63], [-5.59, 9.59, 17.7], [-4.15, 2.45, 18.04], [-5.6, 4.83, 17.85], [-6.99, 2.33, 17.73], [-5.54, 6.41, 6.62], [-9.7, 8.8, 6.6], [-8.32, 6.42, 6.6], [-6.94, 8.8, 6.6], [-8.32, 8.01, 8.8], [-4.17, 5.61, 8.8], [-5.55, 8.0, 8.8], [-6.93, 5.61, 8.8], [0.0, 9.61, 11.06], [-6.93, 7.2, 11.06], [-8.32, 9.61, 11.06], [-9.71, 7.2, 11.06], [-5.55, 6.4, 13.28], [-9.72, 8.8, 13.3], [-8.32, 6.4, 13.29], [-6.92, 8.8, 13.3], [-8.32, 8.04, 15.52], [-4.18, 5.63, 15.56], [-5.53, 8.0, 15.57], [-6.94, 5.59, 15.54], [-8.32, 4.75, 17.78], [-7.0, 7.2, 17.71], [-8.32, 9.51, 18.49], [-9.64, 7.21, 17.7], [-8.32, 1.6, 6.62], [-1.38, 4.0, 6.6], [-11.09, 1.61, 6.6], [-9.71, 4.0, 6.6], [-0.0, 3.21, 8.8], [-6.94, 0.8, 8.8], [-8.32, 3.2, 8.8], [-9.7, 0.81, 8.8], [-2.77, 4.8, 11.06], [-9.71, 2.4, 11.06], [0.0, 4.8, 11.06], [-1.39, 2.4, 11.06], [-8.32, 1.59, 13.27], [-1.39, 4.0, 13.32], [-0.01, 1.6, 13.32], [-9.71, 4.0, 13.31], [-0.03, 3.21, 15.58], [-6.94, 0.79, 15.54], [-8.32, 3.21, 15.53], [-9.7, 0.79, 15.54], [-11.05, 9.59, 17.7], [-9.64, 2.33, 17.73], [-11.04, 4.83, 17.85], [-1.4, 2.45, 18.04], [-11.09, 6.41, 6.62], [-4.15, 8.8, 6.6], [-2.77, 6.42, 6.6], [-1.39, 8.8, 6.6], [-2.78, 8.01, 8.8], [-9.71, 5.61, 8.8], [-0.0, 8.0, 8.8], [-1.38, 5.61, 8.8], [-5.55, 9.61, 11.06], [-1.39, 7.2, 11.06], [-2.77, 9.61, 11.06], [-4.16, 7.2, 11.06], [-0.0, 6.4, 13.28], [-4.15, 8.81, 13.34], [-2.77, 6.42, 13.33], [-1.4, 8.81, 13.34], [-2.77, 8.03, 15.67], [-9.7, 5.59, 15.54], [-0.02, 8.0, 15.56], [-1.37, 5.63, 15.56], [-2.77, 4.88, 17.66], [-1.33, 7.21, 17.96], [-2.77, 0.12, 18.0], [-4.22, 7.2, 17.96], [-2.76, 1.92, 36.44], [-8.31, 4.32, 36.6], [-0.43, 4.31, 36.58], [-5.09, 4.32, 36.59], [-8.31, 1.91, 36.08], [-10.34, 1.91, 34.67], [-6.28, 1.91, 34.67], [-3.95, 4.31, 34.56], [-1.58, 4.31, 34.56], [-8.31, 4.31, 33.46], [-2.76, 1.92, 32.64], [-5.53, 4.32, 31.92], [-11.08, 4.32, 31.92], [-5.54, 1.91, 31.92], [-11.09, 1.91, 31.92], [-8.31, 1.91, 31.18], [-2.76, 4.31, 30.39], [-7.12, 4.33, 29.29], [-9.5, 4.3, 29.29], [-0.7, 1.89, 29.22], [-4.83, 1.93, 29.22], [-8.31, 1.91, 27.26], [-2.76, 4.32, 27.25], [-5.89, 4.34, 27.25], [-10.73, 4.29, 27.25], [-2.76, 1.91, 27.26], [-4.84, 1.94, 25.29], [-0.69, 1.89, 25.28], [-9.51, 4.31, 25.22], [-7.12, 4.33, 25.22], [-2.77, 4.33, 24.16], [-8.31, 1.9, 23.44], [-0.11, 4.27, 22.67], [-5.43, 4.28, 22.67], [-10.81, 1.89, 22.78], [-5.82, 1.9, 22.77], [-2.78, 1.81, 20.63], [-8.32, 4.49, 21.28], [-1.19, 4.23, 19.78], [-4.36, 4.23, 19.78], [-6.58, 2.18, 20.2], [-10.06, 2.17, 20.2], [-2.76, 6.72, 36.44], [-8.31, 9.12, 36.6], [-0.43, 9.11, 36.58], [-5.09, 9.12, 36.59], [-8.31, 6.71, 36.08], [-10.34, 6.72, 34.67], [-6.28, 6.71, 34.67], [-3.95, 9.12, 34.56], [-1.58, 9.11, 34.56], [-8.31, 9.12, 33.46], [-2.76, 6.72, 32.64], [-5.53, 9.12, 31.92], [-11.08, 9.12, 31.92], [-5.54, 6.72, 31.92], [-11.09, 6.72, 31.92], [-8.31, 6.72, 31.18], [-2.76, 9.12, 30.39], [-7.12, 9.13, 29.29], [-9.5, 9.11, 29.29], [-0.7, 6.7, 29.22], [-4.83, 6.73, 29.22], [-8.31, 6.72, 27.26], [-2.76, 9.12, 27.25], [-5.89, 9.14, 27.25], [-10.73, 9.09, 27.25], [-2.76, 6.72, 27.26], [-4.84, 6.74, 25.29], [-0.69, 6.69, 25.28], [-9.51, 9.11, 25.22], [-7.12, 9.13, 25.22], [-2.77, 9.11, 24.11], [-8.31, 6.74, 23.42], [-0.12, 9.14, 22.54], [-5.41, 9.15, 22.54], [-11.09, 6.71, 22.78], [-5.54, 6.72, 22.77], [-2.78, 6.44, 21.51], [-8.32, 9.16, 20.91], [-1.56, 8.69, 19.82], [-3.98, 8.68, 19.81], [-6.36, 6.68, 20.16], [-10.28, 6.67, 20.16]], "relaxed_positions_A": [[-2.77, 1.6, 6.62], [-6.92, 4.0, 6.6], [-5.54, 1.61, 6.6], [-4.17, 4.0, 6.6], [-5.55, 3.21, 8.8], [-1.39, 0.8, 8.8], [-2.77, 3.2, 8.8], [-4.16, 0.81, 8.8], [-8.32, 4.8, 11.06], [-4.16, 2.4, 11.06], [-5.55, 4.8, 11.06], [-6.93, 2.4, 11.06], [-2.77, 1.6, 13.31], [-6.93, 4.0, 13.31], [-5.54, 1.6, 13.33], [-4.16, 4.0, 13.33], [-5.52, 3.22, 15.57], [-1.39, 0.82, 15.63], [-2.77, 3.19, 15.6], [-4.15, 0.82, 15.63], [-5.59, 9.59, 17.67], [-4.15, 2.45, 18.01], [-5.56, 4.83, 17.86], [-6.94, 2.37, 17.77], [-5.54, 6.41, 6.62], [-9.7, 8.8, 6.6], [-8.32, 6.42, 6.6], [-6.94, 8.8, 6.6], [-8.32, 8.01, 8.8], [-4.17, 5.61, 8.8], [-5.55, 8.0, 8.8], [-6.93, 5.61, 8.8], [0.0, 9.61, 11.06], [-6.93, 7.2, 11.06], [-8.32, 9.61, 11.06], [-9.71, 7.2, 11.06], [-5.55, 6.4, 13.29], [-9.71, 8.8, 13.31], [-8.32, 6.41, 13.31], [-6.93, 8.8, 13.31], [-8.32, 8.03, 15.54], [-4.18, 5.63, 15.58], [-5.53, 7.99, 15.58], [-6.95, 5.59, 15.56], [-8.32, 4.75, 17.78], [-7.0, 7.2, 17.77], [-8.32, 9.55, 18.42], [-9.64, 7.2, 17.77], [-8.32, 1.6, 6.62], [-1.38, 4.0, 6.6], [-11.09, 1.61, 6.6], [-9.71, 4.0, 6.6], [-0.0, 3.21, 8.8], [-6.94, 0.8, 8.8], [-8.32, 3.2, 8.8], [-9.7, 0.81, 8.8], [-2.77, 4.8, 11.06], [-9.71, 2.4, 11.06], [0.0, 4.8, 11.06], [-1.39, 2.4, 11.06], [-8.32, 1.59, 13.28], [-1.39, 4.0, 13.33], [-0.0, 1.6, 13.33], [-9.71, 4.0, 13.31], [-0.02, 3.22, 15.57], [-6.96, 0.79, 15.57], [-8.32, 3.2, 15.56], [-9.68, 0.79, 15.57], [-11.05, 9.59, 17.67], [-9.7, 2.37, 17.77], [-11.07, 4.83, 17.85], [-1.4, 2.45, 18.01], [-11.09, 6.41, 6.62], [-4.15, 8.8, 6.6], [-2.77, 6.42, 6.6], [-1.39, 8.8, 6.6], [-2.78, 8.01, 8.8], [-9.71, 5.61, 8.8], [-0.0, 8.0, 8.8], [-1.38, 5.61, 8.8], [-5.55, 9.61, 11.06], [-1.39, 7.2, 11.06], [-2.77, 9.61, 11.06], [-4.16, 7.2, 11.06], [0.0, 6.4, 13.29], [-4.15, 8.81, 13.34], [-2.77, 6.41, 13.34], [-1.4, 8.81, 13.34], [-2.77, 8.04, 15.67], [-9.69, 5.59, 15.56], [-0.02, 7.99, 15.58], [-1.37, 5.63, 15.58], [-2.77, 4.87, 17.67], [-1.35, 7.23, 17.97], [-2.77, 0.1, 17.97], [-4.19, 7.23, 17.97], [-2.77, 1.88, 36.54], [-8.31, 4.28, 36.71], [-0.44, 4.27, 36.69], [-5.1, 4.28, 36.69], [-8.32, 1.87, 36.18], [-10.35, 1.87, 34.78], [-6.28, 1.87, 34.78], [-3.96, 4.27, 34.67], [-1.58, 4.27, 34.67], [-8.32, 4.27, 33.56], [-2.77, 1.88, 32.75], [-5.54, 4.28, 32.02], [-11.09, 4.28, 32.03], [-5.55, 1.88, 32.02], [-11.1, 1.88, 32.02], [-8.32, 1.88, 31.28], [-2.77, 4.27, 30.49], [-7.13, 4.29, 29.39], [-9.51, 4.26, 29.39], [-0.71, 1.86, 29.33], [-4.84, 1.89, 29.33], [-8.32, 1.87, 27.36], [-2.77, 4.28, 27.36], [-5.9, 4.3, 27.36], [-10.74, 4.25, 27.36], [-2.77, 1.88, 27.36], [-4.84, 1.9, 25.39], [-0.7, 1.85, 25.39], [-9.51, 4.27, 25.32], [-7.13, 4.29, 25.32], [-2.77, 4.32, 24.31], [-8.32, 1.87, 23.53], [-0.16, 4.21, 22.73], [-5.39, 4.23, 22.73], [-10.84, 1.85, 22.93], [-5.8, 1.86, 22.93], [-2.77, 1.79, 20.61], [-8.32, 4.39, 21.39], [-1.15, 4.16, 19.81], [-4.39, 4.17, 19.81], [-6.61, 2.04, 20.21], [-10.03, 2.04, 20.21], [-2.77, 6.68, 36.54], [-8.31, 9.08, 36.71], [-0.44, 9.08, 36.69], [-5.1, 9.08, 36.69], [-8.32, 6.67, 36.18], [-10.35, 6.68, 34.78], [-6.28, 6.68, 34.78], [-3.96, 9.08, 34.67], [-1.58, 9.07, 34.67], [-8.32, 9.08, 33.56], [-2.77, 6.68, 32.75], [-5.54, 9.08, 32.02], [-11.09, 9.08, 32.03], [-5.55, 6.68, 32.02], [-11.1, 6.68, 32.02], [-8.32, 6.68, 31.28], [-2.77, 9.08, 30.49], [-7.13, 9.09, 29.39], [-9.51, 9.07, 29.39], [-0.71, 6.66, 29.33], [-4.84, 6.7, 29.33], [-8.32, 6.68, 27.36], [-2.77, 9.08, 27.36], [-5.9, 9.1, 27.36], [-10.74, 9.05, 27.36], [-2.77, 6.68, 27.36], [-4.84, 6.7, 25.39], [-0.7, 6.66, 25.39], [-9.51, 9.07, 25.32], [-7.13, 9.09, 25.32], [-2.77, 9.05, 24.29], [-8.31, 6.71, 23.48], [-0.15, 9.11, 22.63], [-5.4, 9.12, 22.63], [-11.14, 6.68, 22.85], [-5.52, 6.7, 22.86], [-2.77, 6.48, 21.6], [-8.32, 9.09, 21.02], [-1.55, 8.69, 19.83], [-3.99, 8.69, 19.83], [-6.34, 6.63, 20.16], [-10.3, 6.63, 20.16]], "largest_force_eV_per_A": 0.024}, "notes_on_the_results": {"warnings": ["The joined cell has rearranged, moving an atom of La in La₁₀Si₈O₃ by 1.3 Å, and another search could end elsewhere.", "The crystals have begun to react or mix, and the values include that. These atoms have lost at least half of their shortest bonds to their own crystal, and are bonded to the other: 2 Si of La₁₀Si₈O₃ (from Si to Rh)."]}, "run_times": ["structure search with the learned potential PET-MAD and D3 (180 atoms): 618 s on 16 vCPUs (AMD EPYC).", "r²SCAN+rVV10 relaxation of a slab in our DFT code, 6 runs (84 to 180 atoms): 182 to 1,896 s each on 16 vCPUs (Intel Xeon).", "r²SCAN+rVV10 single point of a slab in our DFT code, 2 runs (180 atoms): 322 to 653 s each on 60 vCPUs (AMD EPYC, Intel Xeon).", "r²SCAN+rVV10 single point of a slab in our DFT code, 3 runs (84 to 96 atoms): 162 to 294 s each on 16 vCPUs (Intel Xeon).", "r²SCAN+rVV10 single point of a slab in our DFT code (180 atoms): 1,331 s on 60 vCPUs (AMD EPYC).", "r²SCAN+rVV10 relaxation of a slab in our DFT code (84 atoms): 944 s on 16 vCPUs (Intel Xeon).", "r²SCAN+rVV10 single point of a slab in our DFT code (84 atoms): 1,007 s on 16 vCPUs (Intel Xeon)."]}